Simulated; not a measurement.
{"material": "amorphous Si₁O₁.₄₅N₀.₃₆ on In₂AsP", "family": "amorphous insulators on silicon, germanium and other cubic channels", "design": {"channel": "In2AsP", "host": "Si", "guest": "Si", "share": 0.4, "nitrogen": 0.2}, "what": "one periodic stack of amorphous Si₁O₁.₄₅N₀.₃₆ and In₂AsP(001), with two interfaces", "formula": "In48As20N24O98P20Si61", "method": "A stack is periodic, with two abrupt interfaces on In₂AsP(001), and has no native oxide, interlayer, hydrogen or fixed charge. Both of the channel's faces end in In. The insulator has just enough extra anions to take the electrons of the faces' cut bonds. The channel is an unstrained, ordered cell of eight atoms, and not a random alloy. The insulator was melted and quenched between the faces by the learned potential PET-MAD, with every mass set to 25 u, under restraints that keep the channel whole, its back bonds free of anions, the anions apart and the film unpolarised. Then r²SCAN relaxed it for up to about eight steps at one k-point, with the channel's inner planes held, and lined up the two sides by the potentials at their atoms. The insulator's edges are medians over 6 cells of the glass alone, which PET-MAD quenched and r²SCAN relaxed. They are from PBE0 with 1/ε∞ of exact exchange, in one snapshot of PET-MAD's zero-point and 300 K vibrations. The channel's edges are HSE06's at r²SCAN's lattice, with the valence edge raised as spin–orbit coupling raises r²SCAN's. The code is our DFT code, but for the channel's lattice and spin–orbit shift and the glass's ε∞, which are VASP's.", "check_against_measurements": {"summary": "This method failed its check, against internal photoemission from one group on 12 channels and photoemission from seven groups on silicon. Between channels, a change in the insulator's conduction edge over the channel's valence edge was 0.68 eV off (root mean square), where 0.5 was allowed and predicting no change gives 0.70. A change of insulator was 0.69 eV off for electrons, against 0.64, and 0.87 for holes, against 0.92. Without silica, both were about twice as far off as predicting no change. Against internal photoemission, the conduction edges of insulators other than silica lay 0.5 eV too low on silicon, on average, and 0.5 eV too high on germanium. Barriers for holes were 0.7 eV too high on average, and Al₂O₃'s and HfO₂'s on silicon 0.9 to 2.3 eV too high. Nine of the alloy channels weren't compared, SiGe among them. The channel's gap, which the barrier for electrons subtracts, is unchecked, as are the density, the permittivity and the bonds.", "properties": {}}, "caveats": ["The potential feels no long-range field, and it sets where the ions near the interface end up, and so the interface's dipole. Melting eight pairs again in r²SCAN moved their mean barriers by up to 0.7 eV, and the standard errors leave that out.", "A stack has a gap if r²SCAN gives it over 0.3 eV at its one k-point. The others are averaged in, and the mean is unsound if they are the majority.", "By our own rule, a cell is partly crystallised if its cations' strongest Bragg peak is over half a perfect crystal's. Glassy ones have 0.15 to 0.4 of it, and some lie between.", "The hybrid's gaps of these glasses can miss those of real films by about 2 eV either way. Silica's is 9.9 eV against a measured 8.9 (Afanas'ev and Stesmans, 2000)."], "this_stack": {"electron_barrier_ev": null, "hole_barrier_ev": null, "r2scan_gap_at_one_k_point_ev": 0.206}, "mean_of_all_stacks": {"electron_barrier_ev": null, "hole_barrier_ev": null, "percent_with_a_gap": 40.0}, "partly_crystallised": false, "strongest_bragg_peak_of_the_cations": 0.193, "mean_atom_of_the_channel_faces": {"bonds_to_insulator_anions": 2.188, "bonds_to_insulator_cations": 0.25, "bonds_along_the_face": 0.125, "share_with_under_four_bonds": 0.125}, "largest_force_left_ev_angstrom": 0.994, "quench_ps": 13.8, "structure_from_learned_potential": {"lattice_angstrom": [[12.012, 0.0, 0.0], [0.0, 12.012, 0.0], [0.0, 0.0, 33.119]], "sites_fractional": [["In", 0.016, 0.0, 0.444], ["In", 0.2106, 0.2518, 0.4561], ["In", 0.0122, 0.5581, 0.4484], ["In", 0.2378, 0.7495, 0.4562], ["In", 0.5544, 0.0654, 0.4543], ["In", 0.7408, 0.2209, 0.4537], ["In", 0.4962, 0.5305, 0.4576], ["In", 0.73, 0.7546, 0.4384], ["P", 0.1098, 0.3843, 0.4065], ["As", 0.3726, 0.14, 0.4145], ["P", 0.1339, 0.8721, 0.4005], ["As", 0.3657, 0.6288, 0.4063], ["P", 0.6203, 0.3809, 0.4157], ["As", 0.8789, 0.1285, 0.402], ["P", 0.612, 0.8966, 0.4064], ["As", 0.8689, 0.6343, 0.3988], ["In", 0.0071, 0.2548, 0.3603], ["In", 0.2571, 0.0104, 0.3631], ["In", 0.0096, 0.7566, 0.3579], ["In", 0.2439, 0.4942, 0.3627], ["In", 0.5023, 0.2574, 0.3659], ["In", 0.7484, 0.0026, 0.3605], ["In", 0.5, 0.7506, 0.3626], ["In", 0.7348, 0.4892, 0.3631], ["P", 0.125, 0.125, 0.3173], ["As", 0.375, 0.375, 0.3173], ["P", 0.125, 0.625, 0.3173], ["As", 0.375, 0.875, 0.3173], ["P", 0.625, 0.125, 0.3173], ["As", 0.875, 0.375, 0.3173], ["P", 0.625, 0.625, 0.3173], ["As", 0.875, 0.875, 0.3173], ["In", 0.004, 0.0, 0.272], ["In", 0.246, 0.25, 0.272], ["In", 0.004, 0.5, 0.272], ["In", 0.246, 0.75, 0.272], ["In", 0.504, 0.0, 0.272], ["In", 0.746, 0.25, 0.272], ["In", 0.504, 0.5, 0.272], ["In", 0.746, 0.75, 0.272], ["P", 0.125, 0.375, 0.2267], ["As", 0.375, 0.125, 0.2267], ["P", 0.125, 0.875, 0.2267], ["As", 0.375, 0.625, 0.2267], ["P", 0.625, 0.375, 0.2267], ["As", 0.875, 0.125, 0.2267], ["P", 0.625, 0.875, 0.2267], ["As", 0.875, 0.625, 0.2267], ["In", 0.004, 0.25, 0.1813], ["In", 0.246, 0.0, 0.1813], ["In", 0.004, 0.75, 0.1813], ["In", 0.246, 0.5, 0.1813], ["In", 0.504, 0.25, 0.1813], ["In", 0.746, 0.0, 0.1813], ["In", 0.504, 0.75, 0.1813], ["In", 0.746, 0.5, 0.1813], ["P", 0.125, 0.125, 0.136], ["As", 0.375, 0.375, 0.136], ["P", 0.125, 0.625, 0.136], ["As", 0.375, 0.875, 0.136], ["P", 0.625, 0.125, 0.136], ["As", 0.875, 0.375, 0.136], ["P", 0.625, 0.625, 0.136], ["As", 0.875, 0.875, 0.136], ["In", 0.0106, 0.9953, 0.0919], ["In", 0.244, 0.2534, 0.0898], ["In", 0.0077, 0.4952, 0.0899], ["In", 0.2579, 0.7384, 0.09], ["In", 0.5062, 0.9963, 0.0901], ["In", 0.7449, 0.2533, 0.0924], ["In", 0.5023, 0.5028, 0.0863], ["In", 0.7511, 0.741, 0.0911], ["P", 0.1388, 0.3877, 0.0427], ["As", 0.3848, 0.1337, 0.0451], ["P", 0.137, 0.8715, 0.0469], ["As", 0.3834, 0.633, 0.0361], ["P", 0.6436, 0.3826, 0.0424], ["As", 0.8742, 0.1211, 0.051], ["P", 0.6181, 0.8513, 0.0482], ["As", 0.8692, 0.6116, 0.0408], ["In", 0.9933, 0.2658, 0.0135], ["In", 0.28, 0.978, 0.0051], ["In", 0.0174, 0.7362, 0.0073], ["In", 0.2607, 0.5455, 0.9763], ["In", 0.5356, 0.2444, 0.001], ["In", 0.7385, 0.9867, 0.0136], ["In", 0.5289, 0.753, 0.9825], ["In", 0.75, 0.4941, 0.9837], ["Si", 0.2542, 0.3155, 0.6794], ["O", 0.6165, 0.8337, 0.9353], ["O", 0.2426, 0.643, 0.6928], ["O", 0.929, 0.0684, 0.645], ["O", 0.0388, 0.3901, 0.9131], ["Si", 0.0968, 0.178, 0.7912], ["N", 0.1253, 0.7477, 0.5577], ["O", 0.3161, 0.0033, 0.4956], ["N", 0.597, 0.3598, 0.7847], ["Si", 0.7395, 0.3872, 0.7825], ["Si", 0.3697, 0.8614, 0.7942], ["Si", 0.7589, 0.0641, 0.7543], ["O", 0.6505, 0.5724, 0.6978], ["Si", 0.7911, 0.6271, 0.8083], ["O", 0.7517, 0.7052, 0.649], ["O", 0.4639, 0.8442, 0.6276], ["Si", 0.7896, 0.0028, 0.8777], ["N", 0.163, 0.9818, 0.5562], ["N", 0.5965, 0.2368, 0.9395], ["O", 0.9022, 0.9595, 0.8996], ["N", 0.1243, 0.8764, 0.4873], ["O", 0.0159, 0.8374, 0.7532], ["O", 0.2143, 0.8575, 0.6246], ["Si", 0.9013, 0.9723, 0.6127], ["O", 0.1814, 0.2037, 0.6725], ["Si", 0.6721, 0.7851, 0.8952], ["O", 0.7742, 0.7038, 0.9094], ["Si", 0.4888, 0.2235, 0.6582], ["Si", 0.9326, 0.2473, 0.734], ["Si", 0.6167, 0.9531, 0.545], ["N", 0.0631, 0.1779, 0.7407], ["Si", 0.4996, 0.5196, 0.9397], ["O", 0.2896, 0.6158, 0.7681], ["O", 0.3187, 0.1019, 0.8543], ["O", 0.9953, 0.6943, 0.4864], ["Si", 0.8361, 0.5486, 0.582], ["O", 0.8042, 0.5627, 0.8512], ["O", 0.3049, 0.6725, 0.8445], ["O", 0.6031, 0.5013, 0.5306], ["Si", 0.2131, 0.5558, 0.6574], ["Si", 0.7483, 0.8333, 0.6661], ["N", 0.4821, 0.0444, 0.9121], ["Si", 0.2474, 0.3857, 0.8298], ["O", 0.8245, 0.0995, 0.8446], ["O", 0.5219, 0.5631, 0.8137], ["O", 0.546, 0.4524, 0.8986], ["Si", 0.2219, 0.6229, 0.8106], ["O", 0.4961, 0.4964, 0.6597], ["Si", 0.7635, 0.8358, 0.81], ["O", 0.8604, 0.4293, 0.5593], ["Si", 0.0707, 0.7049, 0.921], ["O", 0.4562, 0.4368, 0.5822], ["N", 0.518, 0.0791, 0.6474], ["Si", 0.7523, 0.5796, 0.6653], ["O", 0.6458, 0.6496, 0.4776], ["O", 0.8773, 0.0287, 0.569], ["Si", 0.2131, 0.8616, 0.5749], ["Si", 0.9701, 0.7697, 0.7132], ["N", 0.1621, 0.768, 0.8949], ["O", 0.7925, 0.9038, 0.6261], ["O", 0.8042, 0.3157, 0.8164], ["O", 0.7974, 0.4971, 0.4884], ["N", 0.275, 0.8874, 0.8316], ["Si", 0.4917, 0.4545, 0.7877], ["N", 0.9742, 0.6398, 0.7403], ["O", 0.131, 0.0239, 0.8789], ["O", 0.8922, 0.3056, 0.9672], ["Si", 0.9478, 0.9308, 0.9441], ["O", 0.1792, 0.4973, 0.8214], ["Si", 0.1511, 0.0649, 0.9254], ["O", 0.8912, 0.2358, 0.6878], ["Si", 0.2199, 0.0139, 0.8425], ["Si", 0.3209, 0.6931, 0.729], ["N", 0.7987, 0.517, 0.7742], ["O", 0.5163, 0.9673, 0.5102], ["O", 0.4237, 0.1924, 0.7701], ["O", 0.8525, 0.8219, 0.6991], ["O", 0.1124, 0.6372, 0.9631], ["O", 0.1393, 0.5213, 0.5556], ["O", 0.7641, 0.5158, 0.6215], ["Si", 0.2766, 0.7875, 0.8712], ["O", 0.7662, 0.6294, 0.5506], ["O", 0.599, 0.5822, 0.9649], ["O", 0.38, 0.8411, 0.8977], ["O", 0.621, 0.0641, 0.5725], ["O", 0.2934, 0.3163, 0.7263], ["O", 0.2126, 0.3562, 0.505], ["Si", 0.1466, 0.1067, 0.7048], ["Si", 0.557, 0.6908, 0.8239], ["O", 0.398, 0.9467, 0.688], ["O", 0.9774, 0.6318, 0.8967], ["N", 0.3725, 0.3105, 0.6494], ["Si", 0.4663, 0.7892, 0.5839], ["O", 0.3954, 0.6019, 0.9382], ["O", 0.4785, 0.6551, 0.5757], ["N", 0.6273, 0.8829, 0.6805], ["O", 0.9961, 0.8018, 0.9466], ["O", 0.5791, 0.7083, 0.8715], ["O", 0.1221, 0.6123, 0.6285], ["O", 0.8966, 0.0286, 0.4866], ["Si", 0.3894, 0.9429, 0.9302], ["O", 0.4671, 0.7771, 0.8065], ["O", 0.1443, 0.2011, 0.9278], ["Si", 0.7055, 0.5733, 0.5126], ["O", 0.545, 0.2633, 0.7016], ["O", 0.2553, 0.0619, 0.7294], ["Si", 0.8756, 0.2261, 0.8424], ["Si", 0.8467, 0.5952, 0.8969], ["O", 0.7663, 0.9443, 0.7785], ["Si", 0.9003, 0.5152, 0.7364], ["O", 0.5653, 0.2569, 0.618], ["Si", 0.1026, 0.8871, 0.6505], ["O", 0.4593, 0.3934, 0.9582], ["O", 0.1336, 0.102, 0.4783], ["N", 0.4286, 0.9786, 0.7726], ["O", 0.1545, 0.0633, 0.8035], ["Si", 0.0874, 0.6256, 0.5819], ["O", 0.7403, 0.319, 0.7378], ["O", 0.5828, 0.8365, 0.5643], ["O", 0.9529, 0.613, 0.5851], ["O", 0.5255, 0.1006, 0.8342], ["O", 0.9517, 0.3837, 0.7418], ["Si", 0.4119, 0.4386, 0.6284], ["N", 0.6804, 0.7179, 0.8003], ["O", 0.3115, 0.5277, 0.6258], ["O", 0.2325, 0.396, 0.9501], ["Si", 0.5059, 0.0903, 0.7861], ["Si", 0.1473, 0.4706, 0.5107], ["N", 0.3693, 0.3897, 0.8027], ["N", 0.7273, 0.8838, 0.858], ["N", 0.3544, 0.8442, 0.557], ["O", 0.8766, 0.275, 0.8875], ["O", 0.4065, 0.5397, 0.5101], ["Si", 0.5174, 0.5595, 0.7022], ["O", 0.0464, 0.0211, 0.9529], ["O", 0.4466, 0.6731, 0.7102], ["Si", 0.3435, 0.9579, 0.731], ["O", 0.8558, 0.5264, 0.6902], ["O", 0.7408, 0.1485, 0.6339], ["O", 0.0076, 0.4419, 0.4986], ["O", 0.7769, 0.0528, 0.7052], ["N", 0.879, 0.7431, 0.8078], ["N", 0.6281, 0.1258, 0.7612], ["O", 0.2235, 0.339, 0.8733], ["Si", 0.1605, 0.3331, 0.9176], ["Si", 0.6184, 0.1305, 0.6155], ["Si", 0.4416, 0.1253, 0.8721], ["O", 0.2067, 0.2736, 0.7973], ["Si", 0.8303, 0.1275, 0.6692], ["O", 0.4763, 0.4832, 0.7396], ["Si", 0.878, 0.4048, 0.5119], ["O", 0.6088, 0.0639, 0.9834], ["Si", 0.5134, 0.3277, 0.9167], ["Si", 0.6015, 0.0955, 0.9358], ["O", 0.0626, 0.7843, 0.6785], ["Si", 0.3304, 0.2858, 0.7706], ["O", 0.4441, 0.2588, 0.8825], ["Si", 0.8622, 0.9646, 0.5266], ["O", 0.0097, 0.8951, 0.6151], ["O", 0.0021, 0.2229, 0.8216], ["Si", 0.5116, 0.935, 0.6619], ["O", 0.8597, 0.9223, 0.9792], ["O", 0.3926, 0.8066, 0.4759], ["Si", 0.0, 0.7283, 0.7824], ["O", 0.4171, 0.8881, 0.9746], ["O", 0.9263, 0.8478, 0.5314], ["O", 0.711, 0.0586, 0.9111], ["N", 0.3058, 0.8261, 0.7475], ["Si", 0.4808, 0.5369, 0.5508], ["N", 0.8287, 0.4814, 0.9269], ["O", 0.1122, 0.9973, 0.6789], ["O", 0.1751, 0.5637, 0.4752], ["O", 0.7286, 0.9384, 0.5193], ["Si", 0.0411, 0.7882, 0.5171], ["Si", 0.1831, 0.0004, 0.5078], ["O", 0.8592, 0.1567, 0.7629], ["Si", 0.3919, 0.8989, 0.5109], ["O", 0.1823, 0.4299, 0.6736], ["Si", 0.6147, 0.2631, 0.7441], ["Si", 0.9084, 0.3634, 0.9235], ["N", 0.2688, 0.0103, 0.9428], ["O", 0.109, 0.6947, 0.8071], ["O", 0.8477, 0.2854, 0.4952]]}, "structure_after_r2scan": {"lattice_angstrom": [[12.012, 0.0, 0.0], [0.0, 12.012, 0.0], [0.0, 0.0, 33.119]], "sites_fractional": [["In", 0.9937, 0.0308, 0.4392], ["In", 0.2186, 0.2451, 0.4578], ["In", 0.021, 0.54, 0.4489], ["In", 0.2719, 0.6888, 0.4833], ["In", 0.5544, 0.0604, 0.4545], ["In", 0.7276, 0.2199, 0.4582], ["In", 0.5024, 0.5352, 0.456], ["In", 0.74, 0.7588, 0.4433], ["P", 0.1198, 0.3794, 0.4076], ["As", 0.3752, 0.1368, 0.4154], ["P", 0.1196, 0.8706, 0.4201], ["As", 0.3596, 0.6358, 0.4092], ["P", 0.6185, 0.3817, 0.4164], ["As", 0.8616, 0.1528, 0.3995], ["P", 0.6175, 0.8934, 0.408], ["As", 0.8699, 0.6275, 0.4034], ["In", 0.0115, 0.259, 0.3592], ["In", 0.2524, 1.0, 0.3685], ["In", 0.0084, 0.7526, 0.3631], ["In", 0.2482, 0.4977, 0.363], ["In", 0.5025, 0.2565, 0.3657], ["In", 0.7484, 0.0024, 0.3606], ["In", 0.5008, 0.751, 0.3638], ["In", 0.7359, 0.4908, 0.3637], ["P", 0.125, 0.125, 0.3173], ["As", 0.375, 0.375, 0.3173], ["P", 0.125, 0.625, 0.3173], ["As", 0.375, 0.875, 0.3173], ["P", 0.625, 0.125, 0.3173], ["As", 0.875, 0.375, 0.3173], ["P", 0.625, 0.625, 0.3173], ["As", 0.875, 0.875, 0.3173], ["In", 0.004, 0.0, 0.272], ["In", 0.246, 0.25, 0.272], ["In", 0.004, 0.5, 0.272], ["In", 0.246, 0.75, 0.272], ["In", 0.504, 0.0, 0.272], ["In", 0.746, 0.25, 0.272], ["In", 0.504, 0.5, 0.272], ["In", 0.746, 0.75, 0.272], ["P", 0.125, 0.375, 0.2267], ["As", 0.375, 0.125, 0.2267], ["P", 0.125, 0.875, 0.2267], ["As", 0.375, 0.625, 0.2267], ["P", 0.625, 0.375, 0.2267], ["As", 0.875, 0.125, 0.2267], ["P", 0.625, 0.875, 0.2267], ["As", 0.875, 0.625, 0.2267], ["In", 0.004, 0.25, 0.1813], ["In", 0.246, 0.0, 0.1813], ["In", 0.004, 0.75, 0.1813], ["In", 0.246, 0.5, 0.1813], ["In", 0.504, 0.25, 0.1813], ["In", 0.746, 0.0, 0.1813], ["In", 0.504, 0.75, 0.1813], ["In", 0.746, 0.5, 0.1813], ["P", 0.125, 0.125, 0.136], ["As", 0.375, 0.375, 0.136], ["P", 0.125, 0.625, 0.136], ["As", 0.375, 0.875, 0.136], ["P", 0.625, 0.125, 0.136], ["As", 0.875, 0.375, 0.136], ["P", 0.625, 0.625, 0.136], ["As", 0.875, 0.875, 0.136], ["In", 0.0076, 0.9981, 0.0916], ["In", 0.2439, 0.2536, 0.0893], ["In", 0.0083, 0.4942, 0.0889], ["In", 0.2562, 0.7395, 0.0903], ["In", 0.5064, 0.9961, 0.0896], ["In", 0.7476, 0.2512, 0.0918], ["In", 0.5028, 0.5022, 0.0863], ["In", 0.7494, 0.7423, 0.0904], ["P", 0.1403, 0.3872, 0.0414], ["As", 0.3854, 0.1345, 0.0451], ["P", 0.1355, 0.8729, 0.0476], ["As", 0.3813, 0.6326, 0.0377], ["P", 0.6453, 0.383, 0.0433], ["As", 0.872, 0.119, 0.0488], ["P", 0.6113, 0.847, 0.0474], ["As", 0.8685, 0.611, 0.0414], ["In", 0.9963, 0.2611, 0.0115], ["In", 0.2807, 0.9769, 0.006], ["In", 0.0138, 0.739, 0.0084], ["In", 0.2583, 0.5444, 0.9786], ["In", 0.538, 0.2441, 0.0018], ["In", 0.7339, 0.9808, 0.0125], ["In", 0.5204, 0.7473, 0.9796], ["In", 0.7556, 0.4897, 0.9843], ["Si", 0.2536, 0.3139, 0.679], ["O", 0.6175, 0.8319, 0.9361], ["O", 0.2375, 0.6391, 0.6953], ["O", 0.9278, 0.0618, 0.6443], ["O", 0.0402, 0.3908, 0.9156], ["Si", 0.0959, 0.1758, 0.7912], ["N", 0.137, 0.7261, 0.5535], ["O", 0.321, 0.9982, 0.4966], ["N", 0.5966, 0.3588, 0.7845], ["Si", 0.7392, 0.3851, 0.7826], ["Si", 0.3691, 0.8604, 0.7956], ["Si", 0.7587, 0.0633, 0.7542], ["O", 0.6493, 0.5665, 0.7001], ["Si", 0.7919, 0.627, 0.8085], ["O", 0.7452, 0.7015, 0.6511], ["O", 0.461, 0.8426, 0.631], ["Si", 0.7894, 0.0018, 0.8788], ["N", 0.1452, 0.9412, 0.5446], ["N", 0.5985, 0.2392, 0.9405], ["O", 0.9009, 0.959, 0.9018], ["N", 0.1462, 0.8531, 0.4757], ["O", 0.0164, 0.8357, 0.7536], ["O", 0.211, 0.8542, 0.6219], ["Si", 0.8995, 0.9641, 0.6127], ["O", 0.1823, 0.2009, 0.6727], ["Si", 0.673, 0.7836, 0.8955], ["O", 0.7754, 0.7039, 0.911], ["Si", 0.49, 0.2238, 0.6573], ["Si", 0.9327, 0.2445, 0.734], ["Si", 0.6225, 0.9509, 0.5465], ["N", 0.0626, 0.1742, 0.7409], ["Si", 0.5032, 0.5192, 0.9422], ["O", 0.2911, 0.6162, 0.7704], ["O", 0.3185, 0.1018, 0.8558], ["O", 0.009, 0.6763, 0.4863], ["Si", 0.8338, 0.5426, 0.5837], ["O", 0.8063, 0.5642, 0.8518], ["O", 0.3014, 0.6701, 0.8475], ["O", 0.5901, 0.5009, 0.5293], ["Si", 0.2096, 0.5548, 0.6587], ["Si", 0.745, 0.8307, 0.6675], ["N", 0.4823, 0.0475, 0.913], ["Si", 0.2457, 0.3832, 0.8295], ["O", 0.8252, 0.0991, 0.8464], ["O", 0.5211, 0.561, 0.8142], ["O", 0.5461, 0.4548, 0.9005], ["Si", 0.2208, 0.6223, 0.8123], ["O", 0.4985, 0.4941, 0.6589], ["Si", 0.7636, 0.8352, 0.8104], ["O", 0.8582, 0.4217, 0.5624], ["Si", 0.0723, 0.7051, 0.9228], ["O", 0.4449, 0.4414, 0.5808], ["N", 0.5202, 0.0802, 0.6469], ["Si", 0.7499, 0.576, 0.6671], ["O", 0.6482, 0.6466, 0.4786], ["O", 0.8809, 0.015, 0.5681], ["Si", 0.2127, 0.8453, 0.5723], ["Si", 0.9713, 0.7671, 0.7135], ["N", 0.1685, 0.7718, 0.9004], ["O", 0.7903, 0.898, 0.6266], ["O", 0.8015, 0.3138, 0.8175], ["O", 0.7906, 0.4843, 0.4915], ["N", 0.2743, 0.8863, 0.8335], ["Si", 0.4906, 0.453, 0.7875], ["N", 0.9746, 0.6381, 0.7414], ["O", 0.1315, 0.0257, 0.8804], ["O", 0.8885, 0.3105, 0.9683], ["Si", 0.9493, 0.9307, 0.9456], ["O", 0.1784, 0.4964, 0.8232], ["Si", 0.152, 0.0666, 0.9266], ["O", 0.895, 0.2322, 0.6875], ["Si", 0.2199, 0.0139, 0.8437], ["Si", 0.3198, 0.6906, 0.7301], ["N", 0.8003, 0.5148, 0.7754], ["O", 0.5205, 0.9689, 0.5127], ["O", 0.4234, 0.1923, 0.7701], ["O", 0.8533, 0.818, 0.6994], ["O", 0.1096, 0.6366, 0.9657], ["O", 0.1307, 0.4966, 0.5608], ["O", 0.763, 0.5119, 0.6235], ["Si", 0.2778, 0.7876, 0.8732], ["O", 0.7593, 0.6197, 0.5525], ["O", 0.6031, 0.5773, 0.9683], ["O", 0.3825, 0.8415, 0.8994], ["O", 0.6304, 0.0643, 0.5725], ["O", 0.2921, 0.3145, 0.7261], ["O", 0.2018, 0.3265, 0.5119], ["Si", 0.1467, 0.1035, 0.7047], ["Si", 0.5568, 0.6887, 0.8245], ["O", 0.4032, 0.9537, 0.6904], ["O", 0.9796, 0.6334, 0.8979], ["N", 0.3723, 0.3109, 0.6493], ["Si", 0.4673, 0.7913, 0.5871], ["O", 0.4037, 0.6087, 0.9438], ["O", 0.4789, 0.6567, 0.5794], ["N", 0.6283, 0.8842, 0.683], ["O", 0.9957, 0.8014, 0.9479], ["O", 0.5802, 0.7051, 0.8725], ["O", 0.1197, 0.6109, 0.629], ["O", 0.8894, 0.0271, 0.4866], ["Si", 0.3903, 0.9456, 0.9309], ["O", 0.4644, 0.7754, 0.8094], ["O", 0.1439, 0.203, 0.9311], ["Si", 0.7008, 0.5662, 0.5137], ["O", 0.5445, 0.2621, 0.7013], ["O", 0.2525, 0.0586, 0.7307], ["Si", 0.8758, 0.2257, 0.8428], ["Si", 0.8486, 0.597, 0.8972], ["O", 0.7664, 0.9452, 0.7798], ["Si", 0.9012, 0.513, 0.7373], ["O", 0.5672, 0.2582, 0.6174], ["Si", 0.1023, 0.8833, 0.6498], ["O", 0.4607, 0.3939, 0.9601], ["O", 0.1342, 0.09, 0.475], ["N", 0.4262, 0.979, 0.7749], ["O", 0.1535, 0.0624, 0.8049], ["Si", 0.0856, 0.6122, 0.5818], ["O", 0.741, 0.317, 0.738], ["O", 0.5831, 0.8394, 0.5681], ["O", 0.9506, 0.6091, 0.5852], ["O", 0.5263, 0.1042, 0.8346], ["O", 0.9514, 0.3807, 0.7428], ["Si", 0.4096, 0.4398, 0.6282], ["N", 0.6802, 0.7174, 0.8018], ["O", 0.3117, 0.5317, 0.6285], ["O", 0.2381, 0.3999, 0.9482], ["Si", 0.5057, 0.0911, 0.7864], ["Si", 0.1372, 0.4418, 0.5165], ["N", 0.3683, 0.3876, 0.8031], ["N", 0.7275, 0.8831, 0.8591], ["N", 0.3561, 0.8436, 0.5586], ["O", 0.8795, 0.2747, 0.8882], ["O", 0.3994, 0.5664, 0.5106], ["Si", 0.5156, 0.5554, 0.7022], ["O", 0.0478, 0.0214, 0.9545], ["O", 0.4443, 0.6686, 0.7107], ["Si", 0.3439, 0.9573, 0.7324], ["O", 0.8551, 0.5251, 0.6915], ["O", 0.7416, 0.1504, 0.6347], ["O", 0.0014, 0.4246, 0.5011], ["O", 0.7801, 0.0515, 0.7055], ["N", 0.8793, 0.7435, 0.8085], ["N", 0.628, 0.1251, 0.7614], ["O", 0.2202, 0.3333, 0.8728], ["Si", 0.1618, 0.3334, 0.9177], ["Si", 0.6209, 0.1317, 0.6153], ["Si", 0.4422, 0.1271, 0.8724], ["O", 0.2053, 0.2722, 0.797], ["Si", 0.8322, 0.1248, 0.669], ["O", 0.4721, 0.4792, 0.7395], ["Si", 0.8711, 0.3931, 0.5152], ["O", 0.6075, 0.0673, 0.9844], ["Si", 0.5138, 0.3291, 0.9176], ["Si", 0.602, 0.0977, 0.9362], ["O", 0.0655, 0.7825, 0.6792], ["Si", 0.3296, 0.2851, 0.7703], ["O", 0.4433, 0.2604, 0.884], ["Si", 0.8658, 0.9537, 0.5253], ["O", 0.008, 0.8869, 0.615], ["O", 0.0023, 0.2223, 0.8221], ["Si", 0.5157, 0.9364, 0.6637], ["O", 0.8665, 0.9211, 0.9828], ["O", 0.4098, 0.7976, 0.4812], ["Si", 0.0001, 0.7276, 0.783], ["O", 0.4183, 0.8912, 0.9759], ["O", 0.9341, 0.8382, 0.525], ["O", 0.7129, 0.0567, 0.9133], ["N", 0.3078, 0.8245, 0.7486], ["Si", 0.4737, 0.5453, 0.5515], ["N", 0.8309, 0.4833, 0.9272], ["O", 0.1139, 0.9947, 0.6776], ["O", 0.1799, 0.5328, 0.4825], ["O", 0.7321, 0.9228, 0.5207], ["Si", 0.0512, 0.7787, 0.5136], ["Si", 0.1865, 0.9839, 0.5], ["O", 0.8588, 0.1559, 0.7636], ["Si", 0.3997, 0.8967, 0.5128], ["O", 0.18, 0.4275, 0.6737], ["Si", 0.6147, 0.2619, 0.7436], ["Si", 0.9088, 0.3647, 0.9237], ["N", 0.2703, 0.0135, 0.9443], ["O", 0.1081, 0.6944, 0.8088], ["O", 0.8363, 0.2724, 0.5013]]}, "definitions": "The barrier for holes is the channel's valence edge less the insulator's, and that for electrons is the insulator's conduction edge less the channel's. By our own rule, the glass's valence edge passes over one filled level for every 20 anions, which in oxides usually puts it 0.2 to 0.7 eV under the highest, and with nitrogen can put it further. Its conduction edge passes over up to as many empty levels that are spread over fewer than ten atoms.", "notes_on_the_results": {"why_null": "Most of this design's stacks have no gap, so charge can cross their interfaces and pin the line-up. The mean barriers are left null, as are those of each stack with no gap."}, "run_times": ["r²SCAN and HSE06 on the channel's crystal in our DFT code (8 atoms): 118 s on 16 vCPUs (AMD EPYC).", "melt, quench and vibrations of the glass with PET-MAD, 6 runs (121 atoms): 1,526 to 1,768 s each on 4 vCPUs (Intel Xeon).", "r²SCAN relaxation of the glass in our DFT code, 6 runs (121 atoms): 119 to 493 s each on 16 vCPUs (AMD EPYC, Intel Xeon).", "levels of the glass in our DFT code, once with HSE06 and twice with dielectric-dependent PBE0, 6 runs (121 atoms): 172 to 542 s each on 16 vCPUs (AMD EPYC, Intel Xeon).", "melt and quench of the insulator on the channel with PET-MAD, 10 runs (271 atoms): 599 to 2,155 s each on 16 vCPUs (AMD EPYC, Intel Xeon).", "r²SCAN relaxation of the stack in our DFT code, 10 runs (271 atoms): 300 to 560 s each on 16 vCPUs (AMD EPYC, Intel Xeon)."]}